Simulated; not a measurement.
{"formula": "CaGd4O7", "space_group": "P-1", "property": "effective masses", "method": {"name": "r²SCAN without spin–orbit coupling or phonons, as the bare bands' conductivity masses, averaged over each edge's carriers at 300 K", "program": "The DFT code and BoltzTraP2 26.3.1", "known_error": "We have no test on magnets or on bands as narrow as its holes', whose masses depend strongly on the functional, and whose real carriers often hop as small polarons."}, "notes": ["A carrier's mass is the harmonic mean over directions.", "The distance to the next band is the least at one k-point, among the states within 0.1 eV of the edge.", "A density-of-states mass is that of one band with both spins which would hold as many carriers.", "Spin–orbit coupling on its heavy atoms can change the masses markedly.", "The moments are held in their order, which a real crystal may have lost at 300 K. Another order, even of nearly the same energy, can halve or double a heavy mass.", "The remaining notes are on the crystal's structure and ground state.", "The gap in r²SCAN is typically 20 to 30% too narrow, by our tests.", "r²SCAN can choose the wrong magnetic order, or give one to a crystal that really has none."], "caution": "The crystal's structure or ground state is in some doubt; see the notes after the results.", "structure": {"cell": {"a": 7.196, "b": 9.155, "c": 11.588, "alpha": 72.28, "beta": 80.93, "gamma": 89.94}, "sites": [["Ca", "2i", 0.1108, 0.3251, 0.0625], ["Ca", "2i", 0.2894, 0.068, 0.3404], ["Gd", "2i", 0.0195, 0.7168, 0.4281], ["Gd", "2i", 0.0924, 0.8681, 0.1245], ["Gd", "2i", 0.1875, 0.504, 0.7394], ["Gd", "2i", 0.2109, 0.9357, 0.6552], ["Gd", "2i", 0.3086, 0.4917, 0.2628], ["Gd", "2i", 0.3905, 0.6738, 0.9382], ["Gd", "2i", 0.4055, 0.1326, 0.8735], ["Gd", "2i", 0.4835, 0.2844, 0.571], ["O", "2i", 0.0268, 0.4744, 0.3858], ["O", "2i", 0.0496, 0.9735, 0.2837], ["O", "2i", 0.1075, 0.5863, 0.101], ["O", "2i", 0.1271, 0.1164, 0.9984], ["O", "2i", 0.1771, 0.7107, 0.8104], ["O", "2i", 0.194, 0.2641, 0.73], ["O", "2i", 0.2474, 0.8178, 0.5074], ["O", "2i", 0.2509, 0.1795, 0.4972], ["O", "2i", 0.3088, 0.7356, 0.2727], ["O", "2i", 0.3344, 0.2919, 0.1873], ["O", "2i", 0.3775, 0.8814, 0.9992], ["O", "2i", 0.4061, 0.4203, 0.9021], ["O", "2i", 0.4408, 0.0237, 0.7175], ["O", "2i", 0.4689, 0.5253, 0.6148]], "relaxed_in": "r²SCAN", "starting_structure": "a calculated one from the Materials Project"}, "values": {"electron_mass_mₑ": 1.4, "electron_masses_by_direction_mₑ": {"along a": 0.93, "at 6° from b": 1.6, "at 6° from the normal to the ab plane": 2.3}, "electron_density_of_states_mass_mₑ": 0.81, "effective_density_of_conduction_states_at_300_K_per_cm3": 1.8e+19, "conduction_bottom_at": "Γ", "distance_to_the_next_conduction_band_of_its_spin_eV": 0.12, "distance_to_the_conduction_bottom_of_the_other_spin_eV": 0.04, "hole_mass_mₑ": 12, "hole_masses_by_direction_mₑ": {"at 22° from the normal to the ac plane": 7.3, "at 6° from a": 13, "at 13° from [011]": 35}, "hole_density_of_states_mass_mₑ": 4.7, "effective_density_of_valence_states_at_300_K_per_cm3": 2.6e+20, "valence_top_at": "Γ", "distance_to_the_next_valence_band_of_its_spin_eV": 0.01, "distance_to_the_valence_top_of_the_other_spin_eV": 0.06}, "ground_state": {"method": "r²SCAN", "program": "dft", "energy_above_hull_meV_per_atom": 38, "magnetic_order": "ferrimagnetic", "kind_of_order_is_decided_in_this_method": false}, "notes_on_the_results": {"notes": ["The remaining notes are on the crystal's structure and ground state.", "The magnetic order is undecided, since the lowest states are too close to rank with confidence."]}, "run_times": {"this_property": ["r²SCAN single point with band energies, 9 runs (48 atoms, 60 k-points, spin-polarised): from 4.0 min (bands at 46 k-points) to 8.0 min (bands at 108 k-points) on 16 vCPUs (AMD EPYC), summing to 62 min.", "BoltzTraP2, band interpolation and Boltzmann transport (48 atoms, 31 bands, 268 irreducible k-points): 12 s on 4 vCPUs (AMD EPYC).", "Together these used 17 vCPU-hours."]}}